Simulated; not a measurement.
{"formula": "CoCr2O4", "space_group": "Fd-3m", "property": "an error bar on a formation energy", "method": {"name": "BEEF-vdW's ensemble, starting from the crystal as relaxed in r²SCAN+U (U = 2.3 eV on Co and 1 eV on Cr)", "program": "VASP 6.6.1", "settings": {"compare": "elements"}, "run_in": "BEEF-vdW", "as_run": ["Energies in BEEF-vdW, by VASP. Each spread is one standard deviation over its ensemble of functionals, with the structures and densities held.", "The crystal was relaxed again in BEEF-vdW, from its ground state's magnetic order, and its volume grew by 2.5%."], "by_quantity": ["formation energy: BEEF-vdW, with its ensemble's spread"], "in_general": "The crystal, its elements and competing phases are relaxed in BEEF-vdW, which has an ensemble of variants (Wellendorff et al., 2012). All variants are GGAs with the same dispersion, so their spread misses shared errors. Of our 124 nonmagnetic compounds, 65% had a measured enthalpy within one spread. BEEF-vdW's formation enthalpies averaged 0.18 eV per atom too shallow for insulators, 0.12 for carbides, nitrides and borides, and about right for intermetallics. VASP gives the energies, their parts, forces and stresses, and ASE makes the ensemble's members from the parts. Our own scripts step the structures to their minima, take differences between phases, and work out the members' spread and shares."}, "notes": ["Energies in BEEF-vdW, by VASP. Each spread is one standard deviation over its ensemble of functionals, with the structures and densities held.", "It wasn't set against any competing phase.", "All the ensemble's functionals are GGAs, so its spread leaves out what a U or exact exchange would do to d or f electrons with moments. Our 124 test compounds had no moments."], "values": {"formation_energy_in_BEEF-vdW_in_eV_per_atom": -1.729, "spread_of_the_formation_energy_over_BEEF-vdW's_ensemble_in_eV_per_atom": 0.288}, "structure": {"origin_choice": 2, "cell": {"a": 8.351}, "sites": [["Co", "8a", 0.125, 0.125, 0.125], ["Cr", "16d", 0.5, 0.5, 0.5], ["O", "32e", 0.2619, 0.2619, 0.2619]], "relaxed_in": "r²SCAN+U (U = 2.3 eV on Co and 1 eV on Cr)", "starting_structure": "a measured one from the Crystallography Open Database"}, "notes_on_the_results": {"notes": ["The crystal was relaxed again in BEEF-vdW, from its ground state's magnetic order, and its volume grew by 2.5%.", "Formation energy: −1.729 eV per atom, with a spread of 0.288, from ferromagnetic hcp Co (space group P6_3/mmc), antiferromagnetic bcc Cr (space group Im-3m) and O₂ molecules.", "BEEF-vdW is run without the Hubbard U that the ground state had on Co and Cr, so a partly filled shell's gap may shrink or close."], "on_the_method": {"uncertainty_of_the_calculation": {"formation energy": "0.29 eV per atom"}}}, "run_times": {"this_calculation": ["VASP, BEEF-vdW single point, 3 runs (14 atoms, spin-polarised): from 34 s (3×3×3 k-mesh, light settings) to 4.2 min (128 k-points) on 16 vCPUs, summing to 6.6 min.", "The learned potential PET-OMat, finite-difference Hessian to precondition DFT's relaxation (14 atoms): 4 s on 4 vCPUs (AMD EPYC).", "VASP, BEEF-vdW relaxation (14 atoms, 4×4×4 k-mesh, spin-polarised, 4 steps): 4.2 min on 16 vCPUs (AMD EPYC).", "VASP, BEEF-vdW single point with its error ensemble, 4 runs (spin-polarised): from 37 s (2 atoms, 4,394 k-points) to 4.4 min (2 atoms, 1 k-point) on 16 vCPUs (AMD EPYC), summing to 8.2 min.", "Together these used 5.1 vCPU-hours."]}}